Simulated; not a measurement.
{"formula": "Y5Ge3", "space_group": "P6_3/mcm", "property": "phonon spectrum", "method": {"name": "harmonic phonons by finite displacements in r²SCAN", "program": "The DFT code for the forces and phonopy 4.13 for the interpolation, with our own scripts for the force constants and sums", "known_error": "In our tests on crystals that r²SCAN makes metals without moments, the entropy at 298 K was typically 2% from the measured one and at worst 13% too low (13 crystals), the highest optical frequency at Γ, without any longitudinal shift, typically 4% and at worst 14% (14), and the zone's boundary wasn't tested."}, "notes": ["The force constants are from frozen waves at 4 distinct wavevectors, on a superlattice that is at least 12 Å across.", "The electrons are smeared by 0.15 eV, which weakens any anomaly that comes from the Fermi surface.", "The sums over the modes are given whether or not the crystal survives to each temperature, and leave out anharmonicity, thermal expansion and the electrons' part.", "The k-points can move a metal's low modes far: in our tests a denser mesh raised one by half in one metal, and made a large imaginary one real in another.", "An instability that the Fermi surface causes between the calculated wavevectors could be missed, as could a weak one to a uniform strain.", "The Debye temperature is that of a Debye spectrum with the same mean frequency, and can lie far from the usual one, which rests on the sound waves.", "The dispersion's lines are in the reciprocal axes of the conventional cell, and run from Γ up to the wave that doubles the primitive cell. A point with * is interpolated, which is least sure for the lowest branches, and can make a real mode imaginary."], "structure": {"cell": {"a": 8.496, "c": 6.442}, "sites": [["Y", "4d", "1/3", "2/3", 0], ["Y", "6g", 0.2429, 0, 0.25], ["Ge", "6g", 0.6069, 0, 0.25]], "relaxed_in": "r²SCAN", "starting_structure": "a calculated one from the Materials Project"}, "values": {"has_imaginary_modes": false, "highest_frequency_cm-1": 215, "optical_frequencies_at_gamma_cm-1": [36, 36, 90, 94, 94, 96, 96, 99, 99, 105, 105, 116, 116, 120, 124, 127, 128, 128, 134, 134, 136, 137, 139, 148, 149, 150, 150, 152, 152, 160, 160, 172, 172, 172, 178, 179, 179, 181, 188, 196, 196, 202, 202, 205, 211], "frequencies_at_zone_boundary_cm-1": {"M": [43, 62, 70, 70, 70, 72, 90, 90, 90, 93, 103, 104, 105, 110, 111, 115, 121, 123, 124, 125, 126, 126, 128, 129, 135, 135, 136, 137, 140, 144, 152, 153, 162, 164, 170, 170, 172, 173, 175, 180, 188, 191, 195, 201, 202, 204, 207, 215], "L": [67, 67, 70, 70, 78, 78, 96, 96, 97, 97, 102, 102, 109, 109, 113, 113, 115, 115, 121, 121, 131, 131, 134, 134, 136, 136, 137, 137, 140, 140, 157, 157, 167, 167, 169, 169, 173, 173, 173, 173, 184, 184, 191, 191, 203, 203, 204, 204], "A": [70, 70, 70, 70, 80, 80, 80, 80, 95, 95, 96, 96, 96, 96, 117, 117, 119, 119, 119, 119, 132, 132, 136, 136, 136, 136, 143, 143, 155, 155, 160, 160, 160, 160, 163, 163, 177, 177, 177, 177, 185, 185, 198, 198, 199, 199, 199, 199]}, "dispersion_cm-1": {"(ζ, 0, 0)": {"ζ = 0": [0, 0, 0, 36, 36, 90, 94, 94, 96, 96, 99, 99, 105, 105, 116, 116, 120, 124, 127, 128, 128, 134, 134, 135, 137, 139, 148, 149, 150, 150, 152, 152, 160, 160, 172, 172, 172, 178, 179, 179, 181, 188, 196, 196, 202, 202, 205, 211], "ζ = 1/4*": [33, 38, 42, 51, 62, 85, 91, 92, 92, 97, 97, 99, 107, 108, 113, 115, 115, 121, 124, 129, 131, 132, 132, 135, 135, 136, 141, 145, 147, 151, 151, 152, 160, 165, 167, 170, 171, 175, 176, 182, 186, 189, 195, 199, 201, 203, 206, 213], "ζ = 1/2": [43, 62, 70, 70, 70, 72, 90, 90, 90, 93, 103, 104, 105, 110, 111, 115, 121, 123, 124, 125, 126, 126, 128, 129, 135, 135, 136, 137, 140, 144, 152, 153, 162, 164, 170, 170, 172, 173, 175, 180, 188, 191, 195, 201, 202, 204, 207, 215]}, "(ζ, ζ, 0)": {"ζ = 0": [0, 0, 0, 36, 36, 90, 94, 94, 96, 96, 99, 99, 105, 105, 116, 116, 120, 124, 127, 128, 128, 134, 134, 135, 137, 139, 148, 149, 150, 150, 152, 152, 160, 160, 172, 172, 172, 178, 179, 179, 181, 188, 196, 196, 202, 202, 205, 211], "ζ = 1/3*": [47, 70, 70, 76, 76, 76, 80, 80, 83, 93, 93, 109, 109, 110, 113, 118, 126, 126, 126, 127, 127, 128, 130, 130, 135, 135, 135, 138, 138, 142, 146, 146, 156, 157, 168, 168, 178, 178, 179, 181, 185, 195, 198, 198, 200, 200, 213, 213], "ζ = 1/2": [43, 62, 70, 70, 70, 72, 90, 90, 90, 93, 103, 104, 105, 110, 111, 115, 121, 123, 124, 125, 126, 126, 128, 129, 135, 135, 136, 137, 140, 144, 152, 153, 162, 164, 170, 170, 172, 173, 175, 180, 188, 191, 195, 201, 202, 204, 207, 215]}, "(0, 0, ζ)": {"ζ = 0": [0, 0, 0, 36, 36, 90, 94, 94, 96, 96, 99, 99, 105, 105, 116, 116, 120, 124, 127, 128, 128, 134, 134, 135, 137, 139, 148, 149, 150, 150, 152, 152, 160, 160, 172, 172, 172, 178, 179, 179, 181, 188, 196, 196, 202, 202, 205, 211], "ζ = 1/4*": [38, 38, 53, 53, 54, 87, 87, 97, 97, 97, 97, 99, 101, 101, 114, 114, 119, 126, 126, 127, 131, 132, 134, 134, 135, 140, 143, 143, 146, 153, 156, 156, 161, 161, 171, 173, 173, 173, 179, 179, 181, 191, 197, 197, 198, 201, 201, 207], "ζ = 1/2": [70, 70, 70, 70, 80, 80, 80, 80, 95, 95, 96, 96, 96, 96, 117, 117, 119, 119, 119, 119, 132, 132, 136, 136, 136, 136, 143, 143, 155, 155, 160, 160, 160, 160, 163, 163, 177, 177, 177, 177, 185, 185, 198, 198, 199, 199, 199, 199]}}, "density_of_states": {"bin_width_cm-1": 20, "percent_of_modes": [0, 0, 3, 7, 11, 15, 20, 11, 15, 9, 8]}, "mean_frequency_cm-1": 135, "mean_frequency_by_element_cm-1": {"Y": 131, "Ge": 143}, "debye_temperature_of_the_mean_frequency_K": 260, "widest_gap_cm-1": 0, "zero_point_energy_meV_per_atom": 25.2, "vibrational_free_energy_meV_per_atom": {"50 K": 25, "100 K": 20, "200 K": -2, "298 K": -36, "600 K": -183, "1000 K": -437}, "vibrational_entropy_J_per_K_mol_atoms": {"50 K": 4.0, "100 K": 13.6, "200 K": 28.1, "298 K": 37.5, "600 K": 54.6, "1000 K": 67.2}, "isochoric_heat_capacity_J_per_K_mol_atoms": {"50 K": 9.0, "100 K": 18.2, "200 K": 22.9, "298 K": 24.0, "600 K": 24.7, "1000 K": 24.9}, "isochoric_specific_heat_at_298_K_J_per_g_K": 0.29, "mean_on_site_force_constant_N_per_m": {"Y": 99, "Ge": 95}, "rms_displacement_along_one_axis_at_298_K_Å": {"Y": 0.087, "Ge": 0.086}, "rms_displacement_along_one_axis_at_0_K_Å": {"Y": 0.041, "Ge": 0.043}, "rms_displacement_by_axis_at_298_K_Å": {"Y": {"c": 0.092, "perpendicular to c": 0.084}, "Ge": {"c": 0.105, "perpendicular to c": 0.075}}}, "measured": ["Measured: Debye temperature 175 K (characteristic temperature)."], "ground_state": {"method": "r²SCAN", "program": "dft", "energy_above_hull_meV_per_atom": 0, "magnetic_order": "none"}, "notes_on_the_results": {"notes": ["The zone's boundary is listed only where a wave doubles the cell. The softest mode there has 73% of its kinetic energy on Y and 27% on Ge. Y moves furthest.", "The spectrum has no gap wider than 6 cm⁻¹."]}, "run_times": {"this_property": ["r²SCAN single point (16 atoms, 6×6×6 k-mesh): 20 s on 4 vCPUs (AMD EPYC).", "r²SCAN single point, 24 runs: from 38 s (16 atoms, 6×6×6 k-mesh) to 3.6 min (32 atoms, 108 k-points) on 16 vCPUs, summing to 42 min.", "phonopy, phonon spectrum and thermal properties from given force constants (16 atoms): 1 s on 4 vCPUs (Intel Xeon).", "phonopy, phonon density of states from given force constants (16 atoms): 2 s on 4 vCPUs (Intel Xeon).", "phonopy, phonon dispersion from given force constants (16 atoms): 1 s on 4 vCPUs (Intel Xeon).", "Together these used 11 vCPU-hours."]}}